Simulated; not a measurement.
{"formula": "ZrC", "space_group": "Fm-3m", "property": "surface energy and work function", "of": {"face": "(1 1 0)", "termination": "half a plane of ZrC, with ZrC at 1.67 Å beneath it as cut"}, "method": {"name": "r²SCAN on a slab", "program": "dft", "known_error": "In our r²SCAN tests, work functions were 0.2 eV too low on average and up to 0.7 (37 faces of 16 crystals), and five elements' mean surface energies within 21% of measurement; compounds' are untested."}, "notes": ["The surface stress is rough: in our test on one face of a metal, it went from 0.8 to 1.9 N/m with the mesh and the thickness.", "The cut leaves half of one plane on each side, and a face that ends in a whole plane can have very different values.", "The cut breaks 44.6 Zr–Zr (3.33 Å) and 25.5 Zr–C (2.36 Å) bonds per nm², for the two new faces together.", "The slab is bare and stoichiometric. A learned potential (PET-OMat) chose its cut and starting positions, from which r²SCAN relaxed it. A reconstruction may have been missed, and no other thickness was tried."], "structure": {"cell": {"a": 4.711}, "sites": [["Zr", "4a", 0, 0, 0], ["C", "4b", 0.5, 0.5, 0.5]], "relaxed_in": "r²SCAN", "starting_structure": "a measured one from the Crystallography Open Database", "slab": {"atoms": 36, "thickness_A": 15.0, "surface_cell": {"a": 4.71, "b": 6.66, "gamma": 90.0}}}, "values": {"surface_energy_J_per_m2": 2.59, "work_function_eV": 3.72, "tensile_surface_stress_averaged_over_directions_N_per_m": 0.8, "outer_atoms_move_out_from_slab_middle_A": {"C": -0.19, "Zr": -0.2}}, "measured": ["Measured on ZrC (Fm-3m): mean surface energy 0.9 J/m².", "Measured on ZrC (Fm-3m): work function 3.8 eV."], "ground_state": {"method": "r²SCAN", "program": "dft", "energy_above_hull_meV_per_atom": 0, "magnetic_order": "none"}, "notes_on_the_results": {"notes": ["Another cut of this face gives 3.46 J/m²."]}, "run_times": {"this_property": ["The learned potential PET-OMat, first guess at the structure, which DFT may not use (2 atoms): 9 s on 4 vCPUs (AMD EPYC).", "The learned potential PET-OMat, screening and relaxations of candidate slabs, 3 runs (at most 112 atoms): from 18 s (1 face) to 34 s (7 faces) on 16 vCPUs, summing to 74 s.", "r²SCAN relaxation in a fixed cell, 4 runs (cell with vacuum, 5 steps): from 20 s (14 atoms, 121 k-points) to 4.2 min (36 atoms, 48 k-points) on 16 vCPUs (AMD EPYC), summing to 6.9 min.", "r²SCAN single point, 5 runs: from 12 s (14 atoms, 289 k-points, cell with vacuum) to 59 s (4 atoms, 4,080 k-points) on 4 vCPUs, summing to 2.6 min.", "r²SCAN single point, 3 runs (cell with vacuum): from 29 s (18 atoms, 204 k-points) to 80 s (36 atoms, 108 k-points) on 16 vCPUs (AMD EPYC), summing to 2.4 min.", "Together these used 3.0 vCPU-hours.", "These runs were for 4 cuts of its faces together."]}}